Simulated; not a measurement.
{"material": "amorphous SiO₂/largely crystalline HfO₂ with an oxide layer of 75% Eu and 25% La", "family": "dipole layers between amorphous silica and largely crystalline hafnia", "design": {"dopant": "Eu", "codopant": "La", "share": 25}, "added_cations_1e14_per_cm2": {"Eu": 5.44, "La": 1.81}, "method": "Learned potentials made this structure. NEP89 quenched the two films, and PET-MAD relaxed them, and then, with every mass set to 25 u, melted the middle of the stack at 5000 K, held it at 3200 K for 4.5 ps, cooled it to 1400 K in 9 ps and then to 100 K, and relaxed it. r²SCAN in VASP at 420 eV (PAW, Γ point, dipole correction) then relaxed it for up to 12 steps, towards 0.12 eV/Å. Atoms tagged 0 stayed where the potentials put them, and those tagged 2 moved as one body. A threshold shift is the vacuum step of a blank, which is the same stack with a layer of HfO₂, less this stack's. The learned potential is poor for open 4f shells, so it melted Y in place of Eu, and only the DFT relaxation tells the two apart. There Eu is trivalent, with its 4f electrons held in the core, so their levels are left out of the gap. Our DFT code has no PAW file of Eu, Gd or Yb with 4f in the core, so VASP calculated these cells. The undoped ones are our DFT code's.", "check_against_measurements": "This method missed its check: for six elements, differences between mean shifts were 0.32 V off, where 0.25 was allowed and predicting no change gives 0.44. That supports a large change's direction, and not its size. The other quantities are unchecked. No measured shift was compared for Eu.", "limits": "There is no silicon channel, gate metal or fixed charge, and the layer was put at the interface by hand. The potentials have no explicit long-range electrostatics. PET-MAD's energies favour large dipoles more than r²SCAN's do, so it probably exaggerates differences between layers. The slab's free faces can set its gap. The melt's height is fixed by an assumed volume for each oxide, which the added thickness mostly repeats.", "note": "This is one small glass. Its step scatters from glass to glass by 0.6 to 1.2 V, depending on the layer, so only the mean of many is a prediction. A state's shares are of its weight inside VASP's PAW spheres, and another division would give other shares.", "zero_of_the_shifts": "The blank only adds HfO₂ to HfO₂, which should shift nothing, yet its vacuum step lies 0.26 ± 0.05 V from that of the stack with no layer, for an unknown cause. So the zero of these shifts is unsure by about that much, and those from the blank were mostly more negative than the measured ones.", "threshold_shift_of_all_cells_V": {"mean": -0.453, "standard_error": 0.068, "cells": 128, "mean_from_the_stack_with_no_layer": -0.188}, "r2SCAN": {"vacuum_step_hafnia_less_silica_eV": -1.137, "slab_gap_eV": 3.951, "highest_filled_state_shares": {"O": 0.93, "Si": 0.0, "Hf": 0.04, "La": 0.01, "Eu": 0.02}, "lowest_empty_state_shares": {"O": 0.12, "Si": 0.0, "Hf": 0.16, "La": 0.63, "Eu": 0.09}, "threshold_shift_V": -0.412, "largest_force_left_eV_per_angstrom": 0.314, "dopants": {"Eu": {"effective_coordination_number": 5.08, "oxygen_bond_angstrom": 2.284, "share_of_its_oxygens_on_Si": 0.61, "share_of_its_oxygens_on_Hf": 0.46}, "La": {"effective_coordination_number": 5.62, "oxygen_bond_angstrom": 2.459, "share_of_its_oxygens_on_Si": 0.64, "share_of_its_oxygens_on_Hf": 0.55}}, "Si_O_Si_bridges": 39, "oxygens_on_one_Si": 18, "O_O_bonds": 0}, "structure_from_the_learned_potentials": {"cell_angstrom": [10.5, 10.5, 29.0], "elements": "O O Si O O O O O O O Si O O O Si Si O O Si Si O O Si Si O O Si O Si Si O Si Si Si Si Si O Si Si O Si O Si O O O O O Si O O O O O O Si O O O O O O O Si O O Si O O O O O Hf O O Hf O O O O O Hf Hf Hf O Hf O O O O Hf O O O Hf O O Hf Hf O O O O O O O Hf O O O Hf Hf Hf O O O O O O O O Hf O O O Hf Hf Hf O Hf O Hf O O Hf O O O O Hf Hf Hf O O O O La Eu O Eu O Eu O O O O Eu Eu O O La O Eu O", "tags": "01011101001011010000100101111100011100000000010100001111011111011111100021121221221111222221221111221121121221112112212122112112122221121122122111111111111111111111", "positions_angstrom": [[8.918, 8.432, 8.18], [3.556, 0.453, 12.032], [9.775, 1.052, 6.946], [8.072, 10.175, 9.878], [10.235, 8.744, 10.39], [5.757, 0.153, 10.813], [4.837, 8.443, 7.778], [6.696, 3.809, 14.57], [6.283, 1.078, 8.394], [0.777, 1.049, 6.359], [8.37, 10.113, 13.713], [5.702, 6.305, 5.35], [0.781, 0.516, 11.039], [4.847, 6.644, 9.753], [7.134, 6.383, 6.222], [0.296, 9.528, 11.662], [3.78, 4.45, 5.095], [2.109, 9.531, 5.234], [1.842, 8.138, 6.075], [5.511, 2.351, 7.748], [9.606, 9.974, 12.692], [2.535, 3.349, 7.048], [4.111, 5.93, 5.745], [8.712, 3.374, 10.233], [6.579, 3.515, 7.525], [1.463, 8.877, 12.498], [0.435, 1.464, 9.734], [0.823, 5.027, 11.754], [6.777, 5.143, 15.526], [8.712, 8.671, 9.765], [4.159, 5.885, 7.369], [8.142, 3.76, 7.247], [2.794, 3.078, 8.618], [3.286, 10.187, 15.629], [2.341, 4.637, 11.286], [10.02, 4.539, 12.617], [8.94, 2.442, 6.647], [2.239, 0.499, 5.932], [9.228, 8.556, 6.589], [8.087, 7.658, 5.82], [5.133, 6.892, 8.212], [8.111, 5.044, 6.222], [3.501, 2.99, 5.784], [4.367, 2.756, 8.817], [4.866, 2.257, 6.274], [10.199, 2.722, 10.415], [2.849, 6.98, 5.426], [5.691, 6.183, 12.256], [3.508, 9.333, 8.107], [3.264, 0.193, 7.213], [6.653, 6.576, 7.764], [2.259, 8.384, 7.644], [7.912, 7.632, 10.657], [2.829, 3.394, 12.176], [3.138, 6.068, 11.684], [4.301, 9.95, 11.07], [0.204, 7.961, 6.132], [2.457, 4.308, 9.676], [7.559, 2.219, 10.372], [4.387, 8.412, 11.698], [7.229, 8.993, 13.515], [3.171, 0.979, 14.623], [8.663, 4.085, 8.758], [6.916, 0.776, 9.876], [3.517, 9.749, 9.649], [8.732, 4.4, 11.522], [4.594, 6.822, 11.325], [1.86, 1.856, 9.118], [9.554, 5.768, 13.584], [9.102, 10.183, 6.337], [2.8, 1.732, 5.001], [9.939, 0.973, 8.566], [10.321, 8.034, 23.572], [5.226, 0.041, 20.276], [7.132, 2.143, 19.077], [6.821, 2.786, 23.574], [1.563, 5.196, 20.42], [1.574, 4.08, 23.946], [3.321, 1.311, 22.185], [5.287, 5.327, 16.273], [10.319, 9.286, 21.988], [3.321, 2.785, 23.572], [1.238, 1.475, 17.925], [10.454, 9.053, 19.919], [1.699, 8.272, 19.328], [8.536, 6.292, 18.477], [8.571, 1.641, 23.999], [3.321, 6.562, 22.187], [6.822, 6.561, 22.186], [8.57, 9.33, 23.946], [8.571, 5.449, 22.474], [8.51, 10.374, 20.212], [10.322, 6.564, 22.183], [1.57, 1.639, 23.997], [3.322, 4.217, 16.402], [6.863, 5.091, 18.474], [3.281, 0.585, 18.484], [10.496, 4.029, 19.785], [3.321, 8.035, 23.574], [5.071, 1.639, 23.998], [1.437, 0.036, 20.403], [6.893, 7.618, 18.02], [10.32, 1.312, 22.186], [2.205, 5.416, 15.209], [3.262, 5.085, 18.156], [5.072, 6.889, 23.998], [6.625, 3.826, 19.932], [6.82, 9.285, 21.99], [10.32, 4.036, 21.992], [6.818, 10.198, 18.121], [6.777, 9.095, 19.781], [10.496, 9.14, 16.3], [6.822, 8.034, 23.573], [4.794, 8.198, 19.498], [10.238, 5.164, 18.145], [5.067, 4.08, 23.947], [8.568, 4.081, 23.948], [9.941, 2.232, 19.03], [6.821, 1.312, 22.187], [1.87, 2.892, 16.74], [8.573, 6.889, 23.999], [5.071, 0.199, 22.473], [9.52, 7.504, 17.021], [4.797, 2.834, 19.463], [3.321, 4.035, 21.988], [5.264, 1.291, 18.133], [8.539, 1.02, 18.156], [1.57, 0.199, 22.471], [5.026, 5.23, 20.366], [5.071, 5.449, 22.474], [5.07, 9.329, 23.947], [8.57, 0.2, 22.473], [6.821, 4.034, 21.99], [6.993, 6.637, 14.884], [3.227, 9.535, 19.82], [1.569, 9.33, 23.944], [9.98, 1.482, 16.618], [8.612, 4.912, 20.276], [3.321, 9.284, 21.989], [10.321, 2.785, 23.574], [3.218, 4.043, 19.917], [1.57, 5.45, 22.474], [1.57, 6.889, 23.999], [1.826, 10.208, 16.443], [10.294, 3.221, 13.542], [4.777, 10.443, 16.359], [5.566, 1.762, 14.685], [7.638, 6.878, 12.664], [10.192, 10.041, 18.169], [2.414, 7.384, 13.776], [7.242, 1.575, 16.523], [8.745, 2.658, 15.224], [3.566, 8.726, 14.972], [4.654, 2.633, 16.651], [8.293, 4.845, 16.219], [1.769, 2.801, 19.442], [2.015, 1.582, 12.853], [5.081, 6.352, 18.407], [8.784, 7.764, 19.829], [0.775, 7.768, 15.129], [6.652, 8.72, 15.981], [7.805, 1.119, 13.817], [10.461, 5.824, 15.803], [8.911, 9.709, 15.247]]}, "structure_after_r2SCAN": {"cell_angstrom": [10.5, 10.5, 29.0], "elements": "O O Si O O O O O O O Si O O O Si Si O O Si Si O O Si Si O O Si O Si Si O Si Si Si Si Si O Si Si O Si O Si O O O O O Si O O O O O O Si O O O O O O O Si O O Si O O O O O Hf O O Hf O O O O O Hf Hf Hf O Hf O O O O Hf O O O Hf O O Hf Hf O O O O O O O Hf O O O Hf Hf Hf O O O O O O O O Hf O O O Hf Hf Hf O Hf O Hf O O Hf O O O O Hf Hf Hf O O O O La Eu O Eu O Eu O O O O Eu Eu O O La O Eu O", "tags": "01011101001011010000100101111100011100000000010100001111011111011111100021121221221111222221221111221121121221112112212122112112122221121122122111111111111111111111", "positions_angstrom": [[8.918, 8.432, 8.18], [3.476, 0.474, 12.03], [9.775, 1.052, 6.946], [8.026, 10.175, 9.876], [9.999, 8.607, 10.551], [5.701, 0.189, 10.823], [4.837, 8.443, 7.778], [6.495, 3.998, 14.354], [6.283, 1.078, 8.394], [0.777, 1.049, 6.359], [8.337, 10.258, 13.566], [5.702, 6.305, 5.35], [0.792, 0.402, 10.885], [4.806, 6.65, 9.737], [7.134, 6.383, 6.222], [0.231, 9.524, 11.63], [3.78, 4.45, 5.095], [2.109, 9.531, 5.234], [1.842, 8.138, 6.075], [5.511, 2.351, 7.748], [9.703, 10.243, 12.689], [2.535, 3.349, 7.048], [4.111, 5.93, 5.745], [8.703, 3.344, 10.208], [6.579, 3.515, 7.525], [1.4, 8.845, 12.428], [0.445, 1.452, 9.702], [0.771, 5.101, 11.646], [6.518, 5.309, 15.353], [8.566, 8.64, 9.74], [4.159, 5.885, 7.369], [8.142, 3.76, 7.247], [2.794, 3.078, 8.618], [3.128, 10.294, 15.549], [2.302, 4.688, 11.223], [10.021, 4.51, 12.502], [8.94, 2.442, 6.647], [2.239, 0.499, 5.932], [9.228, 8.556, 6.589], [8.087, 7.658, 5.82], [5.133, 6.892, 8.212], [8.111, 5.044, 6.222], [3.501, 2.99, 5.784], [4.367, 2.756, 8.817], [4.866, 2.257, 6.274], [10.198, 2.692, 10.415], [2.849, 6.98, 5.426], [5.612, 6.175, 12.232], [3.508, 9.333, 8.107], [3.264, 0.193, 7.213], [6.653, 6.576, 7.764], [2.259, 8.384, 7.644], [7.613, 7.594, 10.456], [2.757, 3.445, 12.127], [3.084, 6.108, 11.612], [4.242, 9.982, 11.08], [0.204, 7.961, 6.132], [2.429, 4.335, 9.623], [7.542, 2.213, 10.372], [4.346, 8.435, 11.7], [7.32, 9.043, 13.29], [3.037, 1.08, 14.544], [8.663, 4.085, 8.758], [6.875, 0.78, 9.889], [3.498, 9.746, 9.644], [8.705, 4.409, 11.454], [4.543, 6.849, 11.297], [1.87, 1.86, 9.113], [9.471, 5.604, 13.578], [9.102, 10.183, 6.337], [2.8, 1.732, 5.001], [9.939, 0.973, 8.566], [9.987, 8.213, 23.285], [4.921, 0.273, 19.986], [6.816, 2.38, 18.736], [6.486, 2.966, 23.288], [1.243, 5.376, 20.155], [1.239, 4.259, 23.66], [2.986, 1.49, 21.898], [4.988, 5.462, 16.001], [9.985, 9.465, 21.702], [2.986, 2.964, 23.286], [0.931, 1.642, 17.771], [10.094, 9.262, 19.642], [1.352, 8.508, 18.968], [8.207, 6.419, 18.224], [8.237, 1.82, 23.712], [2.986, 6.741, 21.9], [6.488, 6.74, 21.9], [8.235, 9.509, 23.66], [8.237, 5.628, 22.187], [8.222, 10.548, 19.986], [9.987, 6.743, 21.896], [1.235, 1.818, 23.71], [3.133, 4.258, 16.172], [6.488, 5.315, 18.242], [2.949, 0.779, 18.28], [10.171, 4.175, 19.576], [2.987, 8.214, 23.287], [4.736, 1.818, 23.711], [1.097, 0.218, 20.132], [6.606, 7.82, 17.776], [9.986, 1.492, 21.899], [2.047, 5.436, 14.962], [2.921, 5.192, 17.868], [4.737, 7.068, 23.712], [6.266, 4.019, 19.654], [6.486, 9.464, 21.703], [9.986, 4.215, 21.705], [6.603, 10.401, 17.905], [6.528, 9.262, 19.513], [10.34, 9.191, 16.17], [6.488, 8.213, 23.287], [4.493, 8.452, 19.264], [9.933, 5.304, 17.961], [4.732, 4.259, 23.66], [8.233, 4.26, 23.662], [9.615, 2.395, 18.867], [6.487, 1.491, 21.9], [1.678, 2.988, 16.562], [8.239, 7.068, 23.712], [4.736, 0.378, 22.187], [9.281, 7.644, 16.865], [4.471, 3.013, 19.257], [2.986, 4.214, 21.702], [4.964, 1.408, 18.012], [8.261, 1.262, 17.853], [1.235, 0.379, 22.184], [4.666, 5.424, 20.098], [4.736, 5.629, 22.188], [4.736, 9.508, 23.66], [8.235, 0.379, 22.187], [6.486, 4.213, 21.704], [6.779, 6.81, 14.744], [2.88, 9.714, 19.554], [1.234, 9.509, 23.658], [9.758, 1.844, 16.456], [8.272, 5.107, 20.009], [2.986, 9.463, 21.703], [9.986, 2.964, 23.288], [2.885, 4.225, 19.651], [1.236, 5.629, 22.188], [1.235, 7.068, 23.712], [1.622, 10.286, 16.263], [10.331, 3.127, 13.297], [4.587, 10.585, 16.307], [5.409, 1.899, 14.484], [7.616, 6.86, 12.546], [9.897, 10.287, 17.905], [2.418, 7.397, 13.712], [7.088, 1.672, 16.169], [8.578, 2.884, 14.929], [3.525, 8.827, 14.945], [4.494, 2.752, 16.464], [7.98, 5.041, 16.139], [1.433, 2.98, 19.237], [1.806, 1.637, 12.809], [4.68, 6.594, 18.119], [8.449, 7.963, 19.556], [0.683, 7.828, 15.045], [6.47, 8.919, 15.752], [7.651, 1.216, 13.565], [10.35, 5.886, 15.741], [8.821, 9.912, 15.132]]}, "run_times": ["melt and quench of 2 cells with the learned potential PET-MAD, 64 runs (164 atoms): 1,841 to 7,386 s each on 4 vCPUs (AMD EPYC, Intel Xeon).", "r²SCAN relaxation in VASP, 128 runs (164 atoms): 1,684 to 7,032 s each on 16 vCPUs (AMD EPYC, Intel Xeon).", "HSE06 single point in VASP, 4 runs (164 atoms): 1,469 to 5,395 s each on 16 vCPUs (AMD EPYC, Intel Xeon)."]}